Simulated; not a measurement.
{"formula": "C14H10O8", "space_group": "C2/c", "property": "orbital make-up of the electronic states", "method": {"name": "r²SCAN+rVV10, with Löwdin's projections of the states", "program": "our DFT code", "known_error": "In our tests on 61 crystals, our DFT code and VASP agreed within 0.05 eV on a centre and 1 point on a share nine times in ten, but another choice of orbitals often changes a share by 10 to 60% of itself, and typically moves a centre by 0.1 eV, or by 0.3 for an early metal's d and 0.7 for a metal's p."}, "notes": ["Our DFT code projects the states on free atoms' orbitals, made orthogonal by Löwdin's method, and our own script averages over energy, so counts and shares are approximate.", "A shell's centre is the mean energy of the middle 80% of its filled states, over all its element's atoms, and its marks are the means around their 10% and 90% points. Its count includes its share of the bonds, so a formally empty shell has one too.", "Energies are from the valence-band top, and states are counted down to −12 eV. A shell may have gaps between its marks, so its centre is a mean and needn't be a level. Weight in a distant band can pull a mark far out, and the centre too.", "The shares of the highest filled and the lowest empty state are means over any states that are degenerate with them. Those within 0.3 eV can differ, since a flatter band nearby can outweigh that state.", "The rest of the states lies in shells that aren't named, such as most elements' outer s, or in no orbital, as between the atoms."], "caution": "Some of these results are doubtful; see the notes after them.", "values": {"filled_shells": {"C 2p": {"electrons_per_atom": 2.4, "centre_eV": -5.56, "lower_mark_eV": -9.7, "upper_mark_eV": -1.2}, "H 1s": {"electrons_per_atom": 0.5, "centre_eV": -5.73, "lower_mark_eV": -10.4, "upper_mark_eV": -3.2}, "O 2p": {"electrons_per_atom": 4.5, "centre_eV": -4.73, "lower_mark_eV": -9.2, "upper_mark_eV": -1.4}}, "shares_within_0.3_eV_of_the_valence_band_top_percent": {"C 2p": 70, "O 2p": 25, "H 1s": 4, "the rest": 1}, "shares_within_0.3_eV_of_the_conduction_band_bottom_percent": {"C 2p": 56, "O 2p": 42, "the rest": 2}, "shares_of_the_highest_filled_state_percent": {"C 2p": 70, "O 2p": 25, "H 1s": 3, "the rest": 1}, "shares_of_the_lowest_empty_state_percent": {"C 2p": 55, "O 2p": 41, "H 1s": 1, "the rest": 3}}, "structure": {"cell": {"a": 12.074, "b": 7.935, "c": 13.63, "beta": 108.42}, "sites": [["C", "8f", 0.0095, 0.2412, 0.3059], ["C", "8f", 0.0472, 0.2134, 0.5311], ["C", "8f", 0.0591, 0.1978, 0.643], ["C", "8f", 0.0491, 0.3054, 0.0365], ["C", "8f", 0.0669, 0.3123, 0.151], ["C", "8f", 0.1081, 0.1528, 0.3738], ["C", "8f", 0.1224, 0.1409, 0.4874], ["H", "8f", 0.0266, 0.2064, 0.8465], ["H", "8f", 0.1009, 0.0792, 0.6744], ["H", "8f", 0.113, 0.2988, 0.6886], ["H", "8f", 0.2036, 0.4395, 0.1632], ["H", "8f", 0.2565, 0.0045, 0.5003], ["O", "8f", 0.1211, 0.381, 0.0055], ["O", "8f", 0.1602, 0.3925, 0.2071], ["O", "8f", 0.1811, 0.0795, 0.3432], ["O", "8f", 0.2125, 0.0524, 0.5435]], "relaxed_in": "r²SCAN+rVV10", "starting_structure": "a measured one from the Crystallography Open Database"}, "ground_state": {"method": "r²SCAN+rVV10", "program": "our DFT code", "energy_above_hull_meV_per_atom": 248, "magnetic_order": "none"}, "notes_on_the_results": {"notes": ["What a shell has below the lowest energy that is counted, as in the 2s bands of N, O and F, is left out, so its count can be short. That limit may run through a band here, so the marks and centres of H 1s may depend on it.", "The remaining notes are on the crystal's structure and ground state.", "Its volume ends 6% smaller than in the measured structure from which it began. The calculation leaves out thermal and zero-point expansion.", "In our tests on crystals of molecules, so narrow a gap in r²SCAN+rVV10 was typically 25 to 40% narrower than HSE06's, which may itself be too narrow."]}, "run_times": {"this_property": ["Our DFT code, r²SCAN+rVV10 single point with density of states (64 atoms, 48 k-points, 405-point k-mesh for the density of states): 3.6 min on 16 vCPUs (Intel Xeon)."]}}